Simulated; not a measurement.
{"material": "AlN/Al₀.₄₃₇₅Ga₀.₅₆₂₅N on GaN(0001)", "family": "junctions of wurtzite nitrides and oxides", "design": {"substrate": "GaN", "face": "0001", "first": "AlN", "second": "Al0.4375Ga0.5625N"}, "junction": "AlN/Al₀.₄₃₇₅Ga₀.₅₆₂₅N on GaN(0001)", "substrate": "GaN", "face": "0001", "method": "VASP. Each layer is strained to the substrate's lattice and relaxed in r²SCAN+rVV10. Its band edges are HSE06's, plus the shift that spin–orbit coupling gives the valence edge in r²SCAN. A superlattice of the two, relaxed in r²SCAN, lines them up. An alloy's conduction edge is the centre of its lowest unfolded valley.", "check_against_measurements": {"summary": "Against ten measured wurtzite junctions, all with GaN or ZnO as one side, changes in the barrier for holes were worse than predicting none. That comes from ScAlN on GaN, which missed a second-hand value (Jin et al., 2020, as quoted by Lonergan et al., 2026) by 0.79 eV. Our DFT code gives the same barrier within 0.01, and the cause is unchecked. Scandium was left out of these rules after that was seen. The other nine missed by 0.07 on average, where their measured barriers average only 0.11 and none is over 0.25, so they miss the bar too. Of four barriers for electrons, two came out at about half the measured value, and one at over twice it. Larger barriers are unchecked, and the gaps weren't scored.", "properties": {"barrier for electrons": {"bar": "missed, with only four measured junctions against the six needed, which were 0.18 eV off on barriers that average 0.33", "least_change_taken_as_resolved": "0.35 eV"}, "barrier for holes": {"bar": "missed, with an error in a change of 0.25 eV, or 0.09 without one junction with scandium, where predicting no change has 0.17 and the bar is half of that", "least_change_taken_as_resolved": "0.35 eV"}}, "failed": {"barrier for holes, counting one junction with scandium, which was then left out of the family": "an error in a change of 0.25 eV, against a bar of 0.09 and 0.17 for predicting no change"}}, "limits": "The atoms are at rest and the interfaces abrupt. Each layer is taken as coherent and uniform, whether or not it could be grown so. This method's gaps are mostly too small, by up to about 0.3 eV in cubic III–V compounds, 0.5 in cubic II–VI ones and 0.9 in ZnO, so it can close a narrow gap that is really open. On this polar face the layers' polarisation gives them fields. The barriers are the steps at the interfaces, without those. An alloy's small cell can split its top valence bands without any strain, which lifts its valence edge. The small cell also mixes the valleys, so the conduction edge can lie 0.3 eV above the cell's lowest level, and is then uncertain by about 0.1. The line-up is the mean over two cuts of the alloy's cell, of which the first is shown.", "definition": "A barrier is the step in energy that a carrier meets in passing from the first layer into the second, as the mean of the superlattice's two interfaces. For electrons it is the second layer's conduction edge less the first's, and for holes the first layer's valence edge less the second's.", "barriers_eV": {"HSE06": {"electrons": -0.857, "holes": -0.221}, "HSE06 with spin–orbit coupling": {"electrons": -0.857, "holes": -0.221}}, "alignment_as_calculated": "of type I, with both carriers in the second layer, though its smaller barrier is near enough to zero for the method's error to change the type", "fields_along_0001_in_the_superlattices_layers_MV_per_cm": [4.0, -4.0], "first_layer": {"material": "AlN", "cell": "four atoms", "unstrained_a_by_Vegards_law_A": 3.102, "mean_strain_in_plane_percent": 2.58, "strain_along_growth_axis_percent": -1.56, "mean_tensile_stress_in_plane_GPa": 11.5, "mean_bond_lengths_A": {"Al–N": 1.913}, "band_gap_eV": {"HSE06": 5.08, "HSE06 with spin–orbit coupling": 5.08}, "HSE06_valleys_above_conduction_edge_eV": {"Γ": [0.0], "U": [1.04, 1.04, 1.04], "K": [1.26], "M": [1.55, 1.55, 1.55]}, "r2SCAN_splitting_of_top_two_valence_bands_eV": 0.531, "structure_before_relaxing": {"cell_A": [[3.182, 0.0, 0.0], [-1.591, 2.756, 0.0], [0.0, 0.0, 4.895]], "symbols": ["Al", "N", "Al", "N"], "positions_A": [[0.0, 1.837, 1.224], [0.0, 1.837, 3.059], [1.591, 0.919, 3.671], [1.591, 0.919, 0.612]]}, "structure_after_relaxing": {"cell_A": [[3.182, 0.0, 0.0], [-1.591, 2.756, 0.0], [0.0, 0.0, 4.892]], "symbols": ["Al", "N", "Al", "N"], "positions_A": [[0.0, 1.837, 1.189], [-0.0, 1.837, 3.092], [1.591, 0.919, 3.635], [1.591, 0.919, 0.646]]}}, "second_layer": {"material": "Al0.4375Ga0.5625N", "cell": "one special quasirandom structure of 32 atoms", "unstrained_a_by_Vegards_law_A": 3.147, "mean_strain_in_plane_percent": 1.11, "strain_along_growth_axis_percent": -0.41, "mean_tensile_stress_in_plane_GPa": 5.3, "mean_bond_lengths_A": {"Al–N": 1.905, "Ga–N": 1.956}, "band_gap_eV": {"HSE06": 4.002, "HSE06 with spin–orbit coupling": 4.003}, "HSE06_valleys_above_conduction_edge_eV": {"Γ": [0.0], "U": [1.68, 1.68, 1.68], "M": [2.38, 2.34, 2.36], "K": [2.34]}, "r2SCAN_splitting_of_top_two_valence_bands_by_strain_and_the_cells_low_symmetry_eV": 0.102, "structure_before_relaxing": {"cell_A": [[6.364, 0.0, 0.0], [-3.182, 5.511, 0.0], [0.0, 0.0, 10.111]], "symbols": ["Al", "N", "Al", "N", "Ga", "N", "Ga", "N", "Al", "N", "Al", "N", "Ga", "N", "Ga", "N", "Ga", "N", "Ga", "N", "Al", "N", "Ga", "N", "Ga", "N", "Al", "N", "Ga", "N", "Al", "N"], "positions_A": [[0.0, 1.837, 1.264], [0.0, 1.837, 3.16], [1.591, 0.919, 3.792], [1.591, 0.919, 0.632], [0.0, 1.837, 6.319], [0.0, 1.837, 8.215], [1.591, 0.919, 8.847], [1.591, 0.919, 5.687], [-1.591, 4.593, 1.264], [-1.591, 4.593, 3.16], [0.0, 3.674, 3.792], [0.0, 3.674, 0.632], [-1.591, 4.593, 6.319], [-1.591, 4.593, 8.215], [0.0, 3.674, 8.847], [0.0, 3.674, 5.687], [3.182, 1.837, 1.264], [3.182, 1.837, 3.16], [4.773, 0.919, 3.792], [4.773, 0.919, 0.632], [3.182, 1.837, 6.319], [3.182, 1.837, 8.215], [4.773, 0.919, 8.847], [4.773, 0.919, 5.687], [1.591, 4.593, 1.264], [1.591, 4.593, 3.16], [3.182, 3.674, 3.792], [3.182, 3.674, 0.632], [1.591, 4.593, 6.319], [1.591, 4.593, 8.215], [3.182, 3.674, 8.847], [3.182, 3.674, 5.687]]}, "structure_after_relaxing": {"cell_A": [[6.364, 0.0, 0.0], [-3.182, 5.511, 0.0], [0.0, 0.0, 10.137]], "symbols": ["Al", "N", "Al", "N", "Ga", "N", "Ga", "N", "Al", "N", "Al", "N", "Ga", "N", "Ga", "N", "Ga", "N", "Ga", "N", "Al", "N", "Ga", "N", "Ga", "N", "Al", "N", "Ga", "N", "Al", "N"], "positions_A": [[0.004, 1.837, 1.272], [0.036, 1.854, 3.171], [1.59, 0.916, 3.771], [1.558, 0.897, 0.693], [0.008, 1.84, 6.3], [0.004, 1.841, 8.246], [1.594, 0.918, 8.867], [1.627, 0.935, 5.672], [-1.596, 4.592, 1.271], [-1.597, 4.593, 3.182], [-0.005, 3.673, 3.758], [-0.037, 3.655, 0.704], [-1.592, 4.592, 6.301], [-1.624, 4.574, 8.258], [-0.006, 3.675, 8.879], [-0.002, 3.676, 5.651], [3.18, 1.845, 1.264], [3.147, 1.861, 3.213], [4.774, 0.922, 3.787], [4.807, 0.941, 0.676], [3.174, 1.842, 6.308], [3.175, 1.878, 8.216], [4.767, 0.924, 8.853], [4.738, 0.937, 5.739], [1.601, 4.588, 1.263], [1.597, 4.553, 3.218], [3.188, 3.675, 3.786], [3.222, 3.694, 0.616], [1.592, 4.583, 6.311], [1.621, 4.569, 8.273], [3.185, 3.67, 8.855], [3.184, 3.634, 5.678]]}}, "superlattice_before_relaxing": {"cell_A": [[6.364, 0.0, 0.0], [-3.182, 5.511, 0.0], [0.0, 0.0, 29.882]], "symbols": ["Al", "N", "Al", "N", "Al", "N", "Al", "N", "Al", "N", "Al", "N", "Al", "N", "Al", "N", "Al", "N", "Al", "N", "Al", "N", "Al", "N", "Al", "N", "Al", "N", "Al", "N", "Al", "N", "Al", "N", "Al", "N", "Al", "N", "Al", "N", "Al", "N", "Al", "N", "Al", "N", "Al", "N", "Al", "N", "Al", "N", "Ga", "N", "Ga", "N", "Al", "N", "Al", "N", "Ga", "N", "Ga", "N", "Ga", "N", "Ga", "N", "Al", "N", "Ga", "N", "Ga", "N", "Al", "N", "Ga", "N", "Al", "N", "Al", "N", "Al", "N", "Al", "N", "Al", "N", "Ga", "N", "Ga", "N", "Ga", "N", "Al", "N"], "positions_A": [[0.0, 1.837, 1.189], [0.0, 1.837, 3.092], [1.591, 0.919, 3.635], [1.591, 0.919, 0.646], [0.0, 1.837, 6.081], [0.0, 1.837, 7.984], [1.591, 0.919, 8.528], [1.591, 0.919, 5.538], [0.0, 1.837, 10.974], [0.0, 1.837, 12.877], [1.591, 0.919, 13.42], [1.591, 0.919, 10.431], [-1.591, 4.593, 1.189], [-1.591, 4.593, 3.092], [0.0, 3.674, 3.635], [0.0, 3.674, 0.646], [-1.591, 4.593, 6.081], [-1.591, 4.593, 7.984], [0.0, 3.674, 8.528], [0.0, 3.674, 5.538], [-1.591, 4.593, 10.974], [-1.591, 4.593, 12.877], [0.0, 3.674, 13.42], [0.0, 3.674, 10.431], [3.182, 1.837, 1.189], [3.182, 1.837, 3.092], [4.773, 0.919, 3.635], [4.773, 0.919, 0.646], [3.182, 1.837, 6.081], [3.182, 1.837, 7.984], [4.773, 0.919, 8.528], [4.773, 0.919, 5.538], [3.182, 1.837, 10.974], [3.182, 1.837, 12.877], [4.773, 0.919, 13.42], [4.773, 0.919, 10.431], [1.591, 4.593, 1.189], [1.591, 4.593, 3.092], [3.182, 3.674, 3.635], [3.182, 3.674, 0.646], [1.591, 4.593, 6.081], [1.591, 4.593, 7.984], [3.182, 3.674, 8.528], [3.182, 3.674, 5.538], [1.591, 4.593, 10.974], [1.591, 4.593, 12.877], [3.182, 3.674, 13.42], [3.182, 3.674, 10.431], [0.004, 1.837, 15.95], [0.036, 1.854, 17.848], [1.59, 0.916, 18.448], [1.558, 0.897, 15.37], [0.008, 1.84, 20.977], [0.004, 1.841, 22.923], [1.594, 0.918, 23.544], [1.627, 0.935, 20.35], [-1.596, 4.592, 15.949], [-1.597, 4.593, 17.859], [-0.005, 3.673, 18.435], [-0.037, 3.655, 15.381], [-1.592, 4.592, 20.979], [-1.624, 4.574, 22.935], [-0.006, 3.675, 23.556], [-0.002, 3.676, 20.328], [3.18, 1.845, 15.942], [3.147, 1.861, 17.89], [4.774, 0.922, 18.464], [4.807, 0.941, 15.353], [3.174, 1.842, 20.985], [3.175, 1.878, 22.894], [4.767, 0.924, 23.53], [4.738, 0.937, 20.416], [1.601, 4.588, 15.94], [1.597, 4.553, 17.895], [3.188, 3.675, 18.463], [3.222, 3.694, 15.293], [1.592, 4.583, 20.988], [1.621, 4.569, 22.951], [3.185, 3.67, 23.532], [3.184, 3.634, 20.356], [0.004, 1.837, 26.086], [0.036, 1.854, 27.985], [1.59, 0.916, 28.585], [1.558, 0.897, 25.506], [-1.596, 4.592, 26.085], [-1.597, 4.593, 27.996], [-0.005, 3.673, 28.571], [-0.037, 3.655, 25.518], [3.18, 1.845, 26.078], [3.147, 1.861, 28.026], [4.774, 0.922, 28.6], [4.807, 0.941, 25.49], [1.601, 4.588, 26.077], [1.597, 4.553, 28.032], [3.188, 3.675, 28.599], [3.222, 3.694, 25.429]]}, "superlattice_after_relaxing": {"cell_A": [[6.364, 0.0, 0.0], [-3.182, 5.511, 0.0], [0.0, 0.0, 29.882]], "symbols": ["Al", "N", "Al", "N", "Al", "N", "Al", "N", "Al", "N", "Al", "N", "Al", "N", "Al", "N", "Al", "N", "Al", "N", "Al", "N", "Al", "N", "Al", "N", "Al", "N", "Al", "N", "Al", "N", "Al", "N", "Al", "N", "Al", "N", "Al", "N", "Al", "N", "Al", "N", "Al", "N", "Al", "N", "Al", "N", "Al", "N", "Ga", "N", "Ga", "N", "Al", "N", "Al", "N", "Ga", "N", "Ga", "N", "Ga", "N", "Ga", "N", "Al", "N", "Ga", "N", "Ga", "N", "Al", "N", "Ga", "N", "Al", "N", "Al", "N", "Al", "N", "Al", "N", "Al", "N", "Ga", "N", "Ga", "N", "Ga", "N", "Al", "N"], "positions_A": [[0.007, 1.841, 1.182], [0.004, 1.839, 3.079], [1.591, 0.918, 3.636], [1.589, 0.917, 0.604], [-0.001, 1.836, 6.087], [-0.001, 1.836, 7.984], [1.591, 0.918, 8.539], [1.591, 0.917, 5.533], [0.001, 1.837, 10.991], [0.001, 1.838, 12.888], [1.587, 0.914, 13.449], [1.591, 0.919, 10.435], [-1.589, 4.594, 1.173], [-1.59, 4.593, 3.074], [0.0, 3.674, 3.637], [-0.002, 3.673, 0.603], [-1.591, 4.592, 6.089], [-1.592, 4.592, 7.986], [0.0, 3.674, 8.539], [-0.001, 3.674, 5.533], [-1.59, 4.593, 10.989], [-1.589, 4.593, 12.884], [-0.005, 3.672, 13.451], [0.0, 3.673, 10.435], [3.176, 1.84, 1.178], [3.178, 1.838, 3.077], [4.773, 0.918, 3.627], [4.776, 0.92, 0.67], [3.183, 1.837, 6.088], [3.182, 1.837, 7.985], [4.773, 0.918, 8.542], [4.773, 0.918, 5.528], [3.18, 1.835, 10.996], [3.179, 1.834, 12.895], [4.776, 0.919, 13.445], [4.772, 0.918, 10.44], [1.59, 4.586, 1.178], [1.59, 4.588, 3.076], [3.182, 3.674, 3.633], [3.185, 3.676, 0.615], [1.591, 4.593, 6.087], [1.591, 4.593, 7.985], [3.181, 3.673, 8.542], [3.183, 3.674, 5.531], [1.589, 4.591, 10.996], [1.587, 4.591, 12.896], [3.186, 3.676, 13.441], [3.181, 3.673, 10.44], [0.004, 1.838, 15.938], [0.036, 1.855, 17.847], [1.59, 0.916, 18.44], [1.554, 0.895, 15.352], [0.008, 1.84, 20.969], [0.005, 1.841, 22.926], [1.594, 0.918, 23.538], [1.627, 0.936, 20.35], [-1.591, 4.594, 15.943], [-1.593, 4.594, 17.861], [-0.005, 3.673, 18.43], [-0.038, 3.654, 15.356], [-1.593, 4.593, 20.967], [-1.625, 4.575, 22.936], [-0.006, 3.677, 23.548], [-0.003, 3.675, 20.33], [3.179, 1.838, 15.934], [3.148, 1.858, 17.892], [4.775, 0.923, 18.457], [4.809, 0.939, 15.34], [3.174, 1.843, 20.976], [3.175, 1.88, 22.895], [4.767, 0.924, 23.522], [4.738, 0.938, 20.42], [1.592, 4.59, 15.937], [1.594, 4.554, 17.9], [3.189, 3.675, 18.448], [3.22, 3.696, 15.332], [1.593, 4.583, 20.976], [1.622, 4.569, 22.952], [3.185, 3.671, 23.526], [3.185, 3.634, 20.351], [0.005, 1.84, 26.081], [0.038, 1.858, 27.986], [1.587, 0.915, 28.579], [1.558, 0.897, 25.514], [-1.595, 4.592, 26.08], [-1.594, 4.592, 28.0], [-0.005, 3.673, 28.576], [-0.037, 3.656, 25.52], [3.18, 1.846, 26.077], [3.148, 1.862, 28.04], [4.78, 0.922, 28.594], [4.807, 0.942, 25.495], [1.599, 4.588, 26.07], [1.596, 4.551, 28.036], [3.189, 3.679, 28.597], [3.223, 3.694, 25.434]]}, "run_times": ["r²SCAN+rVV10 relaxation of a strained layer in VASP, 2 runs (4 to 32 atoms): 103 to 1,260 s each on 16 vCPUs (AMD EPYC, Intel Xeon).", "r²SCAN and HSE06 levels of a strained layer in VASP, 2 runs (4 to 32 atoms): 64 to 2,213 s each on 16 vCPUs (AMD EPYC, Intel Xeon).", "r²SCAN levels of a strained layer, without and with spin–orbit coupling, in VASP, 2 runs (4 to 32 atoms): 24 to 656 s each on 16 vCPUs (Intel Xeon).", "r²SCAN relaxation of the superlattice in VASP, 2 runs (96 atoms): 1,169 to 1,216 s each on 60 vCPUs (AMD EPYC, Intel Xeon)."]}